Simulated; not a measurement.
{"formula": "LaZn6Ga2", "space_group": "P4/mmm", "property": "optical response and colour of a metal", "method": {"name": "r²SCAN", "program": "dft", "known_error": "In our tests on 21 metals, its reflectance near 633 nm missed the measured one by 4 percentage points in the median, but by 19 to 28 in copper, TiN and AuAl₂, and in an earlier test by 38 in VN."}, "notes": ["The spectrum is that of independent particles, without local fields or spin–orbit coupling. The free electrons' damping isn't calculated, but taken as 0.1 eV. The transitions between bands are smeared by 0.1 eV, and their lifetimes, which would smooth peaks and dips, are left out.", "A reflectance is a flat surface's at normal incidence, and the colour is that of its mirror reflection in daylight. They and ε are means over polarisations. The film is free-standing and has that mean ε, and the sunlight is AM1.5G. The sphere is far smaller than the wavelength, and a value for a range is a mean over photon energy. The dip is the lowest clear local minimum from 390 to 750 nm, and its place is only rough.", "r²SCAN misplaces the f levels of La, so the transitions from or to them are unreliable.", "The lowest plasmon is taken as the first energy at which ε₁ rises through zero with an ε₂ under 2, or under 5 if that zero is sharp. The strongest peak of energy loss can lie far higher. Over 8 eV ε₁ often grazes zero, so the plasmon can be many eV wide, and another zero could have counted. Its energy hasn't been tested against measurement."], "values": {"unscreened_plasma_energy_of_free_electrons_eV": 5.62, "least_unscreened_plasma_energy_over_polarisations_eV": 5.49, "polarisation_of_plasmon_and_onset": "none, as they are those of the mean ε", "lowest_plasmon_eV": 13.08, "interband_onset_eV": null, "reflectance_percent": {"450 nm": 66, "550 nm": 65, "633 nm": 66, "650 nm": 66}, "permittivity_at_633_nm": {"ε1": -8.1, "ε2": 34}, "dip_in_reflectance": {"wavelength_nm": 520, "reflectance_percent": 63}, "interband_ε2": {"0.5 eV": 45, "0.75 eV": 45, "1 eV": 45, "1.25 eV": 44, "1.5 eV": 40, "2 eV": 33, "3 eV": 20, "5 eV": 4.0}, "plasmonic_quality_−ε1/ε2_at_633_nm": 0.23, "colour_CIELAB": {"L*": 85, "a*": 2, "b*": 0, "C*": 2}, "sunlight_absorbed_by_an_opaque_piece_percent": 32, "daylight_through_a_10_nm_film_percent": 14, "width_of_hyperbolic_range_eV": 0.0, "absorption_of_a_small_sphere_in_water_um2_per_um3": {"400 to 700 nm": 9.6, "700 to 1350 nm": 3.4}, "mean_interband_ε2_from_800_to_2500_nm": 44}, "structure": {"cell": {"a": 4.191, "c": 8.779}, "sites": [["La", "1a", 0, 0, 0], ["Zn", "1b", 0, 0, 0.5], ["Zn", "1d", 0.5, 0.5, 0.5], ["Zn", "4i", 0, 0.5, 0.308], ["Ga", "2h", 0.5, 0.5, 0.1456]], "relaxed_in": "r²SCAN", "starting_structure": "a calculated one from the Alexandria database"}, "ground_state": {"method": "r²SCAN", "program": "dft", "energy_above_hull_meV_per_atom": 63, "magnetic_order": "none"}, "notes_on_the_results": {"notes": ["The free electrons' plasma energy is 5.62 eV (5.5 across c and 5.9 along c). With the transitions between bands, the lowest plasmon lies at 13.08 eV, where the mean ε₁ rises through zero and ε₂, with the free electrons' part, is 0.55.", "The mean ε₂ of the transitions between bands is already over 1 at 0.3 eV, the lowest energy that is looked at, so no onset is given. A clear window, in which it stays under 1 just above the plasmon, is looked for only where the plasmon lies under 5 eV.", "At 633 nm, depending on the polarisation, it reflects 65% across c and 69% along c, a contrast of 4 points.", "The absorption of a small sphere of it in water has no strong, clear peak between 0.5 and 5 eV, but rises to 66 μm² per μm³ by 5 eV. The sphere's plasmon needs ε₁ near −3.5 and a small ε₂.", "From 0.95 eV to 1.41 eV, ε₁ is negative for one polarisation and positive for another. But to count as hyperbolic it has to be larger in size than ε₂ in both, and no such range is 0.05 eV wide. Within that stretch it comes nearest at 1.24 eV, where ε is 5.0 + 45i across c and −20 + 47i along c."]}, "run_times": {"this_property": ["r²SCAN single point with independent-particle optics (9 atoms, 384 k-points, 192-point k-mesh for the optics, 114 bands, k·p interpolation between the k-points): 56 s on 4 vCPUs (AMD EPYC)."]}}